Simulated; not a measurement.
{"formula": "HgGaSbTe", "space_group": "R3m", "property": "surface energy and work function", "of": {"face": "(0 0 0 1)", "terminations": ["half a plane of Hg, with Sb at 2.73 Å beneath it as cut", "half a plane of Hg, with Te at 1.24 Å beneath it as cut"]}, "method": {"name": "r²SCAN+rVV10 on a slab", "program": "dft", "known_error": "In our r²SCAN tests, work functions were 0.2 eV too low on average and up to 0.7 (37 faces of 16 crystals), and five elements' mean surface energies within 21% of measurement; compounds' are untested."}, "notes": ["The surface stress is rough: in our test on one face of a metal, it went from 0.8 to 1.9 N/m with the mesh and the thickness.", "The cut leaves half of one plane on each side, and a face that ends in a whole plane can have very different values.", "The cut breaks 8.9 Hg–Te (2.84 Å) and 3.0 Hg–Sb (2.73 Å) bonds per nm², for the two new faces together.", "The slab's two sides differ, so its energy and stress are their means, and any pair of numbers is in the order of the terminations.", "The slab is bare and stoichiometric. A learned potential (PET-OMat) chose its cut and starting positions, from which r²SCAN+rVV10 relaxed it, with its middle held. A reconstruction may have been missed, and no other thickness was tried.", "The values leave out spin–orbit coupling."], "caution": "Some of these results are doubtful; see the notes after them.", "values": {"mean_surface_energy_J_per_m2": 0.61, "work_function_eV": [4.58, 4.85], "mean_tensile_surface_stress_averaged_over_directions_N_per_m": 0.9, "outer_atoms_move_out_from_slab_middle_A": [{"Hg": -0.94}, {"Hg": -1.1}]}, "structure": {"cell": {"a": 4.422, "c": 22.21}, "sites": [["Hg", "3a", 0, 0, 0], ["Ga", "3a", 0, 0, 0.4921], ["Sb", "3a", 0, 0, 0.1227], ["Te", "3a", 0, 0, 0.611]], "relaxed_in": "r²SCAN+rVV10", "starting_structure": "a calculated one, made by putting other elements into a structure from the Materials Project or the Crystallography Open Database and relaxing it with the learned potential PET-OMat", "slab": {"atoms": 16, "thickness_A": 14.8, "surface_cell": {"a": 4.42, "b": 7.66, "gamma": 90.0}}}, "ground_state": {"method": "r²SCAN+rVV10", "program": "dft", "energy_above_hull_meV_per_atom": 29, "magnetic_order": "none"}, "notes_on_the_results": {"notes": ["Relaxing moves Hg atoms by up to 2.7 Å, so the values are of a face that has rearranged, and may no longer end as it was cut.", "The remaining notes are on the crystal's structure and ground state.", "The ground state's bands, in r²SCAN+rVV10, touch or overlap only slightly, and that functional can close a real gap."]}, "run_times": {"this_property": ["The learned potential PET-OMat, first guess at the structure, which DFT may not use (4 atoms): 7 s on 4 vCPUs (Intel Xeon).", "The learned potential PET-OMat, screening and relaxations of candidate slabs, 3 runs (at most 112 atoms): from 25 s (1 face) to 2.2 min (12 faces) on 16 vCPUs, summing to 3.3 min.", "r²SCAN+rVV10 relaxation in a fixed cell, 4 runs (cell with vacuum): from 47 s (16 atoms, 45 k-points, 5 steps) to 2.8 min (32 atoms, 27 k-points, 11 steps) on 16 vCPUs (AMD EPYC), summing to 5.5 min.", "r²SCAN+rVV10 single point, 3 runs: from 2.5 min (4 atoms, 1,638 k-points) to 9.7 min (28 atoms, 56 k-points, cell with vacuum) on 4 vCPUs, summing to 17 min.", "r²SCAN+rVV10 single point, 5 runs: from 59 s (16 atoms, 104 k-points, cell with vacuum) to 1.8 min (32 atoms, 52 k-points, cell with vacuum) on 16 vCPUs (AMD EPYC), summing to 6.2 min.", "r²SCAN+rVV10 single point with band energies (28 atoms, 56 k-points, bands at 20 k-points, cell with vacuum): 90 s on 16 vCPUs (AMD EPYC).", "Together these used 5.6 vCPU-hours.", "These runs were for 4 cuts of its faces together."]}}